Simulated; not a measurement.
{"formula": "TiAs2O7", "space_group": "C2/c", "property": "phonon spectrum", "method": {"name": "harmonic phonons by finite displacements in r²SCAN", "program": "The DFT code for the forces and phonopy 4.13 for the interpolation, with our own scripts for the force constants and sums", "known_error": "In our tests of r²SCAN on insulators without moments, the highest optical frequency at Γ, without any longitudinal shift, was typically 1.3% from the measured one (91 crystals) and the entropy at 298 K 1.2% (62), with nine in ten within about 6 and 4%, but one soft polar mode was 30% too low."}, "notes": ["The force constants are from frozen waves at 6 distinct wavevectors, on a superlattice that is at least 10 Å across.", "The LO–TO splitting is from Born charges and ε∞ found by perturbation theory with r²SCAN.", "The optical frequencies at Γ are without the shift of the longitudinal modes.", "The sums over the modes are given whether or not the crystal survives to each temperature, and leave out anharmonicity and thermal expansion.", "An instability between the calculated wavevectors could be missed, as could a weak one to a uniform strain.", "The Debye temperature is that of a Debye spectrum with the same mean frequency, and can lie far from the usual one, which rests on the sound waves.", "Wavevectors q are in the reciprocal axes of the conventional cell. After ≡ comes the shortest equivalent one.", "The remaining notes are on the crystal's structure and ground state.", "In a wide-gap oxide of Ti, V, Nb, Ta, Mo or W, the gap in r²SCAN is typically 0 to 15% below the measured edge of absorption, by our tests."], "caution": "Some of these results are doubtful; see the notes after them.", "values": {"has_imaginary_modes": false, "highest_frequency_cm-1": 1020, "optical_frequencies_at_gamma_cm-1": [82, 82, 100, 118, 118, 135, 152, 161, 172, 178, 191, 209, 220, 241, 242, 246, 248, 262, 264, 279, 281, 283, 292, 304, 314, 317, 340, 366, 367, 369, 395, 405, 405, 408, 419, 419, 433, 441, 488, 496, 506, 579, 584, 768, 774, 800, 816, 826, 828, 828, 829, 839, 906, 911, 942, 970, 1009], "highest_longitudinal_frequency_at_gamma_cm-1": 1013, "frequencies_at_zone_boundary_cm-1": {"q = (0, 0, 1/2)": [60, 60, 73, 73, 99, 99, 111, 111, 125, 125, 172, 172, 190, 190, 214, 214, 238, 238, 248, 248, 265, 265, 280, 280, 302, 302, 322, 322, 349, 349, 370, 370, 390, 390, 406, 406, 412, 412, 432, 432, 466, 466, 523, 523, 582, 582, 771, 771, 822, 822, 826, 826, 834, 834, 905, 905, 953, 953, 1001, 1001], "q = (1/2, 1/2, 0)": [66, 86, 91, 95, 104, 107, 118, 135, 139, 154, 157, 175, 175, 184, 205, 224, 235, 238, 242, 249, 260, 263, 272, 282, 284, 288, 290, 331, 336, 346, 355, 361, 386, 390, 398, 401, 415, 419, 441, 456, 465, 468, 477, 525, 589, 599, 759, 790, 804, 813, 827, 829, 835, 839, 896, 912, 920, 946, 984, 1018], "q = (1/2, 1/2, 1/2)": [67, 94, 97, 99, 108, 116, 125, 134, 150, 156, 158, 158, 169, 187, 204, 210, 237, 238, 251, 251, 255, 259, 270, 283, 290, 291, 296, 337, 337, 346, 357, 362, 383, 392, 393, 397, 409, 413, 438, 463, 467, 469, 499, 518, 594, 596, 765, 774, 810, 818, 826, 830, 835, 839, 893, 910, 932, 934, 985, 1018], "q = (1, 0, 0)": [73, 82, 84, 95, 124, 126, 129, 148, 150, 161, 163, 180, 181, 190, 205, 218, 239, 239, 243, 243, 263, 276, 277, 278, 279, 294, 310, 312, 312, 315, 349, 353, 388, 394, 401, 414, 417, 429, 431, 454, 454, 461, 473, 485, 604, 620, 765, 775, 796, 812, 830, 836, 839, 841, 904, 916, 917, 925, 996, 1017], "q = (1, 0, 1/2) ≡ (0, 1, 1/2)": [73, 73, 107, 107, 135, 135, 137, 137, 161, 161, 166, 166, 183, 183, 204, 204, 233, 233, 253, 253, 263, 263, 279, 279, 293, 293, 301, 301, 321, 321, 357, 357, 388, 388, 411, 411, 426, 426, 436, 436, 457, 457, 482, 482, 611, 611, 768, 768, 808, 808, 832, 832, 838, 838, 909, 909, 921, 921, 1006, 1006]}, "dispersion_cm-1": {"(ζ, 0, 0)": {"ζ = 0": [0, 0, 0, 82, 82, 106, 118, 118, 135, 154, 161, 172, 178, 191, 209, 220, 241, 242, 248, 262, 264, 279, 279, 283, 292, 293, 314, 317, 332, 340, 366, 367, 369, 395, 405, 405, 418, 419, 433, 441, 486, 488, 506, 522, 579, 584, 774, 791, 816, 817, 828, 828, 829, 839, 906, 910, 942, 953, 970, 1009], "ζ = 1/2*": [59, 73, 97, 106, 113, 116, 131, 138, 145, 153, 162, 164, 170, 182, 206, 217, 223, 228, 244, 254, 257, 261, 271, 272, 292, 301, 303, 327, 339, 351, 359, 364, 380, 383, 400, 407, 413, 416, 446, 450, 458, 474, 490, 510, 593, 597, 760, 779, 814, 817, 828, 832, 837, 840, 905, 911, 926, 933, 992, 999], "ζ = 1": [73, 82, 84, 95, 124, 126, 129, 148, 150, 161, 163, 180, 181, 190, 205, 218, 239, 239, 243, 243, 263, 276, 277, 278, 279, 294, 310, 312, 312, 315, 349, 353, 388, 394, 401, 414, 417, 429, 431, 454, 454, 461, 473, 485, 604, 620, 765, 775, 796, 812, 830, 836, 839, 841, 904, 916, 917, 925, 996, 1017]}, "(0, ζ, 0)": {"ζ = 0": [0, 0, 0, 82, 82, 100, 118, 118, 137, 152, 166, 174, 178, 191, 209, 220, 241, 246, 248, 259, 264, 265, 281, 283, 292, 304, 307, 314, 317, 340, 367, 369, 394, 395, 405, 408, 419, 419, 433, 439, 444, 488, 496, 525, 579, 608, 768, 774, 800, 821, 826, 828, 829, 839, 906, 911, 913, 970, 1009, 1013], "ζ = 1/2*": [49, 69, 88, 101, 109, 120, 134, 140, 147, 166, 171, 176, 187, 192, 203, 205, 224, 238, 250, 254, 263, 266, 266, 284, 286, 294, 306, 312, 331, 337, 339, 360, 382, 383, 402, 403, 415, 426, 440, 449, 464, 476, 488, 503, 603, 608, 766, 775, 806, 811, 823, 832, 833, 841, 902, 910, 912, 949, 1006, 1018], "ζ = 1": [73, 82, 84, 95, 124, 126, 129, 148, 150, 161, 163, 180, 181, 190, 205, 218, 239, 239, 243, 243, 263, 276, 277, 278, 279, 294, 310, 312, 312, 315, 349, 353, 388, 394, 401, 414, 417, 429, 431, 454, 454, 461, 473, 485, 604, 620, 765, 775, 796, 812, 830, 836, 839, 841, 904, 916, 917, 925, 996, 1017]}, "(0, 0, ζ)": {"ζ = 0": [0, 0, 0, 82, 82, 101, 118, 118, 135, 152, 161, 172, 178, 191, 209, 221, 242, 245, 248, 262, 264, 279, 279, 282, 292, 302, 314, 317, 340, 366, 367, 369, 376, 395, 405, 405, 411, 419, 433, 441, 449, 488, 506, 529, 579, 584, 768, 774, 816, 825, 828, 828, 829, 839, 905, 906, 942, 970, 987, 1009], "ζ = 1/4*": [35, 39, 62, 78, 84, 103, 107, 116, 131, 147, 158, 173, 191, 192, 204, 220, 239, 246, 248, 254, 260, 274, 278, 281, 296, 310, 310, 325, 338, 364, 369, 371, 374, 398, 404, 408, 409, 420, 426, 439, 456, 478, 514, 528, 580, 583, 769, 773, 818, 825, 827, 827, 831, 837, 905, 906, 945, 963, 993, 1007], "ζ = 1/2": [60, 60, 73, 73, 99, 99, 111, 111, 125, 125, 172, 172, 190, 190, 214, 214, 238, 238, 248, 248, 265, 265, 280, 280, 302, 302, 322, 322, 349, 349, 370, 370, 390, 390, 406, 406, 412, 412, 432, 432, 466, 466, 523, 523, 582, 582, 771, 771, 822, 822, 826, 826, 834, 834, 905, 905, 953, 953, 1001, 1001]}}, "density_of_states": {"bin_width_cm-1": 100, "percent_of_modes": [6, 17, 19, 15, 14, 4, 1, 3, 11, 7, 2]}, "mean_frequency_cm-1": 425, "mean_frequency_by_element_cm-1": {"Ti": 311, "As": 327, "O": 469}, "debye_temperature_of_the_mean_frequency_K": 814, "widest_gap_cm-1": 139, "branch_groups": [{"branches": 44, "range_cm-1": [0, 542], "kinetic_energy_percent": {"O": 64, "As": 22, "Ti": 13}}, {"branches": 2, "range_cm-1": [579, 620], "kinetic_energy_percent": {"O": 72, "As": 25}}, {"branches": 8, "range_cm-1": [759, 842], "kinetic_energy_percent": {"O": 84, "As": 16}}, {"branches": 6, "range_cm-1": [893, 1020], "kinetic_energy_percent": {"O": 92}}], "zero_point_energy_meV_per_atom": 79.0, "vibrational_free_energy_meV_per_atom": {"50 K": 79, "100 K": 77, "200 K": 69, "298 K": 54, "600 K": -25, "1000 K": -183}, "vibrational_entropy_J_per_K_mol_atoms": {"50 K": 1.1, "100 K": 4.3, "200 K": 11.4, "298 K": 17.7, "600 K": 31.8, "1000 K": 43.7}, "isochoric_heat_capacity_J_per_K_mol_atoms": {"50 K": 2.5, "100 K": 7.1, "200 K": 13.8, "298 K": 17.6, "600 K": 22.3, "1000 K": 23.9}, "isochoric_specific_heat_at_298_K_J_per_g_K": 0.567, "mean_on_site_force_constant_N_per_m": {"Ti": 340, "As": 757, "O": 283}, "rms_displacement_along_one_axis_at_298_K_Å": null, "rms_displacement_along_one_axis_at_0_K_Å": null, "rms_displacement_by_axis_at_298_K_Å": null}, "structure": {"cell": {"a": 6.903, "b": 7.973, "c": 9.459, "beta": 103.96}, "sites": [["Ti", "4a", 0, 0, 0], ["As", "8f", 0.1945, 0.3664, 0.1988], ["O", "4e", 0, 0.4716, 0.25], ["O", "8f", 0.1059, 0.1817, 0.13], ["O", "8f", 0.1296, 0.1607, 0.6466], ["O", "8f", 0.2408, 0.0086, 0.9228]], "relaxed_in": "r²SCAN", "starting_structure": "a measured one from the Crystallography Open Database"}, "ground_state": {"method": "r²SCAN", "program": "dft", "energy_above_hull_meV_per_atom": 0, "magnetic_order": "none"}, "notes_on_the_results": {"notes": ["No mode is imaginary at the wavevectors that were calculated. Between them the interpolation dips to 5i cm⁻¹ in a few modes, which is probably its own error.", "The zone's boundary is listed only where a wave doubles the cell. The softest mode there has 51% of its kinetic energy on As, 38% on O and 11% on Ti, and moves the atoms mostly along b.", "The displacements are unsettled and may be far off, and the sums at 50 to 200 K are less sure than the rest, since they rest on the longest waves, which the interpolation makes too soft.", "The dispersion's lines are in the reciprocal axes of the conventional cell, and run from Γ up to the wave that doubles the primitive cell. A point with * is interpolated, which is least sure for the lowest branches, and can make a real mode imaginary. At ζ = 0 the longitudinal modes have their shift for that direction. Here the interpolation may well make the lowest modes too soft."]}, "run_times": {"this_property": ["r²SCAN single point (20 atoms, 64 k-points): 18 s on 4 vCPUs (AMD EPYC).", "r²SCAN single point, 144 runs: from 10 s (20 atoms, 64 k-points) to 42 s (40 atoms, 32 k-points) on 16 vCPUs (AMD EPYC), summing to 52 min.", "r²SCAN DFPT permittivity and Born charges with their ground state (20 atoms, 45 k-points, further k-points of its own for the field's response): 29 s on 16 vCPUs (AMD EPYC).", "phonopy, phonon spectrum and thermal properties from given force constants (20 atoms): 6 s on 4 vCPUs (AMD EPYC).", "phonopy, phonon density of states from given force constants (20 atoms): 3 s on 4 vCPUs (AMD EPYC).", "phonopy, phonon dispersion from given force constants (20 atoms): 2 s on 4 vCPUs (AMD EPYC).", "Together these used 14 vCPU-hours."]}}